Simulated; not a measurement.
{"material": "perovskite BaTiO₃ with 1 Mg for Ti and 2 Ta for Ti in 8 formula units, in the lowest arrangement found, stress-free", "wanted": "its permittivity, soft modes and gap, as a capacitor's dielectric", "series": ["perovskite ATiO₃ with 1 Mg for Ti and 2 Ta for Ti in 8 formula units, in the lowest arrangement found, stress-free: A changes", "perovskite BaTiO₃ with 1 Mg for Ti in 8 formula units, made neutral, in the lowest arrangement found, stress-free: what makes it neutral changes", "perovskite BaTiO₃ with 1 Mg for Ti and 2 M for Ti in 8 formula units, in the lowest arrangement found, stress-free: M changes", "perovskite BaTiO₃ with 1 M for Ti and 2 Ta for Ti in 8 formula units, in the lowest arrangement found, stress-free: M changes", "perovskite BaMO₃ with 1 Mg for M and 2 Ta for M in 8 formula units, in the lowest arrangement found, stress-free: M changes"], "method": "Plane-wave PAW DFT in VASP 6.6.1 (a patched build, r10), at 0 K and without spin, in a neutral periodic cell, Ba₈Ti₅MgTa₂O₂₄. It has a cutoff of 600 eV, mostly the GW potentials, a correction for Pulay stress, and 8 k-points, moved a quarter of a step off Γ. The learned potential PET-MAD relaxed all 6 distinct arrangements of the added and missing atoms. It then searched for distortions from 190 shaken starts, and PBEsol relaxed its lowest 6 minima and went on from the lowest. The arrangements had two searches, of which the second and longer favoured symmetric ones, and replaced the first only if PBEsol put it 3 meV per formula unit lower. As the cell repeats, its added Mg and Ta atoms form endless sheets of sites under 4 Å apart. Each functional relaxed the atoms and the lattice itself, and went on downhill wherever a vibration at Γ was unstable, alone or with a strain, whose stiffness was taken from the learned potential. So only distortions with this cell's period were tried. Force constants are by central differences: along all 117 directions in PBEsol, and along the soft and polar ones (13 in r²SCAN+rVV10 and 15 in the LDA) in the others, with PBEsol's between the rest. Optical permittivities and Born charges are by perturbation theory, which VASP doesn't have for meta-GGAs. So each permittivity that is labelled r²SCAN+rVV10 has that functional's structure and forces, but PBEsol's optical part and Born charges on that structure. For fields of 1 MV/cm, the atoms are relaxed at fixed strain under the field's forces on their zero-field Born charges, with the symmetry that the field leaves. Gaps are on a finer mesh through Γ. A hybrid's is for the r²SCAN+rVV10 structure, as PBEsol's gap there plus the hybrid's change from it on a coarse mesh. The dielectric-dependent hybrid is PBE0 with its share of exact exchange set to 1 over PBEsol's mean optical permittivity there.", "definitions": "Permittivities are relative and at fixed strain, for one domain with classical ions at 0 K, and have no part from moving walls, hopping defects or carriers. a, b and c are the conventional axes of the ideal perovskite structure, as this cell deforms them. Where it shears them, values along a, b and c are along the three perpendicular directions that lie nearest to them. A mean is a third of the trace. A numerical range is for every force constant being 0.1 eV/Å² stiffer or softer, and a permittivity is given as over a value where a direction that carries a dipole is too flat to resolve. The permittivity between two fields is the change in electric displacement over the change in field, each applied to the relaxed cell. An axis's soft mode is the lowest transverse vibration that gives at least a tenth of the ions' permittivity along it, or else the one that gives most. Where several give about a tenth, a slight change in the forces can change which that is. A negative frequency is an imaginary one. A polar distortion is one that allows a polarisation which the ions on their ideal sites wouldn't, and may be only a dopant's off-centring. Shifts are from the nearest ideal sites, less the anions' mean shift. Their polarisation has no part from the electrons, and includes that of the atoms that move around a dopant or vacancy, which isn't ferroelectricity. Space groups hold within 0.012 Å, and coordinations are Hoppe's effective ones. A cell's framework is the bonds of the cations on Ti's sites, up to 1.3 times each one's mean length. The cell counts as its phase while it keeps most of the ideal framework's bonds, gains few others, and keeps roughly its shape, so it may be tilted, distorted, or rebuilt around a dopant.", "known_errors": ["Against measurements, where the first method is judged by marks that were set beforehand. In these checks alone, a cell with any polar distortion counts as having a 1/ε of 0, since none of the measured crystals is ferroelectric.", "1/ε of titanates and KTaO₃ at room temperature, in r²SCAN+rVV10, PBEsol and the LDA: 5 values are off by a mean 46%, 61% and 32%, or with signs −43%, −61% and −12% (mark 20%). That misses. Scored again afterwards, with each polar cell's own permittivity: 5 values are off by a mean 36%, 42% and 32%, or with signs −33%, −41% and −12%.", "1/ε of rutile, titanates and BaZrO₃ under 50 K, in r²SCAN+rVV10, PBEsol and the LDA: 6 values are off by a mean 32%, 49% and 31%, or with signs −27%, −49% and −2.7% (mark 20%). That misses.", "1/ε between undoped oxides or their axes, in r²SCAN+rVV10, PBEsol and the LDA: 20 changes are off by 23%, 24% and 26% of their mean size (mark 50%); the sign is right in 20, 20 and 20 of 20 (mark 80%). That passes. Scored again afterwards, with each polar cell's own permittivity: 20 changes are off by 24%, 26% and 26% of their mean size; the sign is right in 20, 19 and 20 of 20.", "1/ε with doping or alloying, in rutile, perovskites and MgO, where Al in rutile has only a sign, in r²SCAN+rVV10, PBEsol and the LDA: 7 changes are off by 132%, 122% and 136% of their mean size (mark 50%); the sign is right in 8, 5 and 7 of 10 (mark 80%). That misses. Scored again afterwards, with each polar cell's own permittivity: 7 changes are off by 62%, 72% and 63% of their mean size; the sign is right in 8, 6 and 7 of 10.", "Whether a crystal, alloy or strained film is ferroelectric when cold, in r²SCAN+rVV10, PBEsol and the LDA: it's right in 17, 15 and 17 of 19 (mark 80%). That passes.", "SrTiO₃'s permittivity between ±1 MV/cm at room temperature, from a fit that is probably extrapolated, and which of two directions in rutile a field lowers more, in r²SCAN+rVV10, PBEsol and the LDA: 1 value is off by 39%, 54% and 17%, or with signs 39%, 54% and 17% (mark 30%); the sign is right in 1, 1 and 1 of 1 (mark 100%). That misses.", "Undoped oxides' soft modes at room temperature, in r²SCAN+rVV10, PBEsol and the LDA: 11 values are off by a mean 17%, 27% and 15%, or with signs −14%, −27% and −9% (mark 15%). That misses.", "Undoped oxides' lattice constants at room temperature, in r²SCAN+rVV10, PBEsol and the LDA: 12 values are off by a mean 0.2%, 0.3% and 1.2%, or with signs −0.2%, −0.3% and −1.2% (mark 0.5%). That passes.", "Undoped oxides' optical permittivity, which for the first method is PBEsol's on its structure, in r²SCAN+rVV10, PBEsol and the LDA: 7 values are off by a mean 15%, 16% and 15%, or with signs 15%, 16% and 15% (mark 10%). That misses.", "Undoped oxides' gaps, mostly optical ones, in HSE06, the dielectric-dependent hybrid, r²SCAN+rVV10, PBEsol and the LDA: 18 values are off by a mean 8%, 6%, 29%, 42% and 40%, or with signs −2.6%, 3.0%, −29%, −42% and −40% (mark 10%); 11 changes are off by 38%, 20%, 38%, 48% and 43% of their mean size (mark 50%); the sign is right in 10, 11, 10, 9 and 10 of 11 (mark 80%). That passes.", "A ferroelectric cell's permittivity is that of one frozen domain. So a dopant or strain that makes it more polar can lower it here, and yet raise it at room temperature, by bringing the Curie point nearer. No such permittivity has a check against measurements.", "A finer k-mesh moved a soft mode's force constant by up to 0.1 eV/Å² in rutile, anatase and SrTiO₃, which is about 3% of a permittivity of 100, and 30% of one of 1,000. Equivalent axes can differ by as much. Four cases were repeated whole on finer meshes, which moved their gaps by under 1%.", "In the first 63 repeats in Quantum ESPRESSO, with other potentials, PBEsol's 1/ε differed by a median 3%. Soft crystals differed more: KTaO₃'s permittivity was about 330 here and 2,500 there, and BaO's 109 and 75.", "A doped cell is one arrangement, and not an average over them. So the arrangement, and the cell's shape, can decide the sign of a change, and of a trend with the share.", "The learned potential slightly favours polar forms. Of the first 135 cells that were searched again from another seed, two ended lower, by 1 and 4 meV per formula unit. "], "doubts": ["Some of these results are doubtful; see the notes after them."], "static_permittivity_along_a_b_c": {"r²SCAN+rVV10": [67.7, 58.9, 58.9], "PBEsol": [71.2, 64.8, 64.8], "LDA": [61.0, 76.9, 76.9]}, "mean_static_permittivity": {"r²SCAN+rVV10": 61.9, "PBEsol": 66.9, "LDA": 71.6}, "principal_static_permittivities": {"r²SCAN+rVV10": [48.7, 67.7, 69.2], "PBEsol": [53.8, 73.0, 74.0], "LDA": [58.4, 68.8, 87.6]}, "optical_permittivity_along_a_b_c": {"PBEsol on the r²SCAN+rVV10 structure": [5.49, 5.48, 5.48], "PBEsol": [5.51, 5.51, 5.51], "LDA": [5.61, 5.67, 5.67]}, "along a (the most polarisable axis in PBEsol)": {"static_permittivity's_numerical_range": {"r²SCAN+rVV10": [65.5, 70.2], "PBEsol": [68.6, 73.9], "LDA": [59.3, 62.8]}, "permittivity_between_fields_of_±1_MV_per_cm": {"r²SCAN+rVV10": 64.4, "PBEsol": 68.0, "LDA": 59.8}, "polarisation_gained_in_each_field_uC_per_cm2": {"r²SCAN+rVV10": [6.04, 5.19], "PBEsol": [6.42, 5.45], "LDA": [5.51, 4.91]}, "energy_stored_in_each_field_J_per_cm3": {"r²SCAN+rVV10": [2.97, 2.47], "PBEsol": [3.17, 2.59], "LDA": [2.76, 2.38]}}, "soft_mode_along_a_b_c_per_cm": {"r²SCAN+rVV10": [114, 89, 89], "PBEsol": [111, 86, 86], "LDA": [122, 136, 136]}, "its_share_of_the_ions'_permittivity": {"r²SCAN+rVV10": [0.42, 0.16, 0.16], "PBEsol": [0.45, 0.14, 0.14], "LDA": [0.33, 0.13, 0.13]}, "the_cell's_lowest_and_highest_optical_vibration_per_cm": {"PBEsol": [86, 803]}, "gap_eV": {"r²SCAN+rVV10": 2.59, "PBEsol": 2.2, "LDA": 2.09, "HSE06": 3.69, "dielectric-dependent hybrid": 3.83}, "dielectric-dependent_hybrid's_share_of_exact_exchange": 0.182, "space_group": {"r²SCAN+rVV10": "Cm, with a polar distortion", "PBEsol": "Cm, with a polar distortion", "LDA": "Cm, with a polar distortion"}, "a_b_c_A": {"r²SCAN+rVV10": [4.027, 4.036, 4.036], "PBEsol": [4.017, 4.024, 4.024], "LDA": [3.985, 3.982, 3.982]}, "angles_deg": {"r²SCAN+rVV10": [90.1, 89.9, 90.1], "PBEsol": [90.1, 89.9, 90.1], "LDA": [90.1, 90.0, 90.0]}, "volume_per_formula_unit_A3": {"r²SCAN+rVV10": 65.61, "PBEsol": 65.06, "LDA": 63.17}, "mean_polar_shift_of_Ti_along_a_b_c_A": {"r²SCAN+rVV10": [-0.06, 0.102, -0.102], "PBEsol": [-0.06, 0.099, -0.099], "LDA": [-0.054, 0.072, -0.072]}, "polarisation_of_the_ions'_shifts_by_formal_charges_uC_per_cm2": {"r²SCAN+rVV10": 14.7, "PBEsol": 14.7, "LDA": 11.2}, "mean_angle_at_the_anions_that_join_octahedra_deg": {"r²SCAN+rVV10": 174.8, "PBEsol": 174.8, "LDA": 175.9}, "what_explains_them_in_r²SCAN+rVV10": {"by_element": {"Ba": {"mean_bond_A": 2.849, "shortest_bond_A": 2.738, "coordination": 11.9, "largest_shift_A": 0.13, "mean_PBEsol_born_charge_along_a_b_c_e": [2.79, 2.81, 2.81]}, "Mg": {"mean_bond_A": 2.104, "shortest_bond_A": 2.09, "coordination": 6.0, "largest_shift_A": 0.03, "mean_PBEsol_born_charge_along_a_b_c_e": [2.78, 2.68, 2.68]}, "Ta": {"mean_bond_A": 1.992, "shortest_bond_A": 1.94, "coordination": 5.9, "largest_shift_A": 0.06, "mean_PBEsol_born_charge_along_a_b_c_e": [7.77, 6.8, 6.8]}, "Ti": {"mean_bond_A": 1.95, "shortest_bond_A": 1.826, "coordination": 5.1, "largest_shift_A": 0.2, "mean_PBEsol_born_charge_along_a_b_c_e": [5.9, 6.08, 6.08]}, "O": {"largest_shift_A": 0.14, "mean_PBEsol_born_charge_along_a_b_c_e": [-2.92, -2.88, -2.88]}}, "framework's_bonds": {"ideal": 48, "lost": 0, "new": 0}, "valence_edge": {"over_the_mean_potential_at_the_oxygen_cores_eV": 122.1, "elements'_shares": {"O": 0.98}}, "conduction_edge": {"over_the_mean_potential_at_the_oxygen_cores_eV": 124.69, "elements'_shares": {"Ti": 0.76, "Ta": 0.14, "O": 0.08}}}, "changes": {"from": "perovskite BaTiO₃, stress-free", "1000 over the mean static permittivity": {"r²SCAN+rVV10": -4.3, "PBEsol": -3.0, "LDA": 2.8, "methods_agree_on_the_sign": "no"}, "the permittivity between fields of ±1 MV/cm along the most polarisable axis": {"r²SCAN+rVV10": 11.0, "PBEsol": 1.6, "LDA": -199.2, "methods_agree_on_the_sign": "no"}, "the gap, in eV": {"r²SCAN+rVV10": -0.16, "PBEsol": -0.12, "LDA": -0.04, "HSE06": -0.18, "dielectric-dependent hybrid": -0.05, "methods_agree_on_the_sign": "yes"}}, "r²SCAN+rVV10_structure": {"cell_A": [[8.055, -0.004, 0.004], [-0.004, 8.072, -0.009], [0.004, -0.009, 8.072]], "fractional_positions": {"Ba": "0.9965 0.0070 0.0028; 0.9947 0.0070 0.4930; 0.9982 0.4977 0.0023; 0.9965 0.4972 0.4930; 0.5011 0.0069 0.0022; 0.5016 0.0075 0.4925; 0.5004 0.4983 0.0017; 0.5011 0.4978 0.4931", "Mg": "0.2496 0.2494 0.2506", "Ta": "0.2493 0.2535 0.7499; 0.2493 0.7501 0.2465", "Ti": "0.2376 0.7553 0.7447; 0.7494 0.2620 0.2380; 0.7489 0.2622 0.7426; 0.7489 0.7574 0.2378; 0.7365 0.7612 0.7388", "O": "0.2503 0.2484 0.9917; 0.9845 0.2470 0.2530; 0.2503 0.9904 0.2518; 0.2503 0.2482 0.5096; 0.0004 0.2478 0.7518; 0.2520 0.9960 0.7504; 0.2522 0.7496 0.0006; 0.0004 0.7482 0.2522; 0.2503 0.5083 0.2516; 0.2520 0.7496 0.5040; 0.0112 0.7476 0.7524; 0.2522 0.4994 0.7504; 0.7500 0.2483 0.0011; 0.5150 0.2469 0.2531; 0.7499 0.9871 0.2518; 0.7499 0.2482 0.5129; 0.5014 0.2480 0.7517; 0.7521 0.9914 0.7536; 0.7524 0.7463 0.0082; 0.5014 0.7483 0.2520; 0.7500 0.4989 0.2517; 0.7521 0.7464 0.5086; 0.5073 0.7474 0.7526; 0.7524 0.4918 0.7537"}}, "notes_on_the_results": {"doubts": ["In r²SCAN+rVV10, PBEsol and the LDA the cell is polar, so its permittivity may be a frozen ferroelectric's, and far from that at room temperature."]}, "run_times": ["a search with the learned potential PET-MAD (40 atoms): 188 s on 16 vCPUs (Intel Xeon).", "a search with the learned potential PET-MAD (40 atoms): 437 s on 32 vCPUs (AMD EPYC).", "PBEsol relaxation in VASP, 7 runs (40 atoms): 481 to 711 s each on 32 vCPUs (AMD EPYC, Intel Xeon).", "PBEsol forces on displaced atoms in VASP, 8 runs (40 atoms): 1,358 to 2,746 s each on 32 vCPUs (AMD EPYC, Intel Xeon).", "r²SCAN+rVV10 relaxation in VASP (40 atoms): 1,403 s on 32 vCPUs (AMD EPYC).", "PBEsol permittivity and Born charges by perturbation theory in VASP, 2 runs (40 atoms): 2,522 to 2,548 s each on 32 vCPUs (Intel Xeon).", "r²SCAN+rVV10 forces on displaced atoms in VASP, 4 runs (40 atoms): 792 to 1,824 s each on 32 vCPUs (AMD EPYC, Intel Xeon).", "r²SCAN+rVV10 relaxation under constant forces in VASP, 2 runs (40 atoms): 1,287 to 1,412 s each on 32 vCPUs (AMD EPYC, Intel Xeon).", "r²SCAN+rVV10 levels on a fine mesh in VASP (40 atoms): 1,338 s on 32 vCPUs (AMD EPYC).", "PBEsol relaxation under constant forces in VASP, 2 runs (40 atoms): 396 to 439 s each on 32 vCPUs (AMD EPYC).", "PBEsol levels on a fine mesh in VASP, 2 runs (40 atoms): 526 to 776 s each on 32 vCPUs (Intel Xeon).", "LDA relaxation in VASP (40 atoms): 588 s on 32 vCPUs (AMD EPYC).", "LDA forces on displaced atoms in VASP, 2 runs (40 atoms): 671 to 4,211 s each on 32 vCPUs (Intel Xeon).", "LDA permittivity and Born charges by perturbation theory in VASP (40 atoms): 1,984 s on 32 vCPUs (Intel Xeon).", "LDA relaxation under constant forces in VASP, 2 runs (40 atoms): 455 to 491 s each on 32 vCPUs (AMD EPYC).", "LDA levels on a fine mesh in VASP (40 atoms): 844 s on 32 vCPUs (AMD EPYC).", "HSE06 single point in VASP (40 atoms): 1,561 s on 32 vCPUs (Intel Xeon).", "dielectric-dependent hybrid single point in VASP (40 atoms): 1,070 s on 32 vCPUs (AMD EPYC)."]}